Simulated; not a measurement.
{"formula": "IrZn2", "space_group": "P4/mmm", "property": "electric field gradients and quadrupole couplings", "method": {"name": "r²SCAN", "program": "dft", "known_error": "These runs use's own PAW data, which differ from the ground state's."}, "notes": ["The gradients are for atoms at rest. Vzz is the tensor's principal value of largest size. A coupling is the size of eQVzz/h, for the isotope's tabulated quadrupole moment Q (Stone, IAEA, INDC(NDS)-0833, 2021).", "Spin–orbit coupling is left out, which can move the gradients at and beside Ir. In our tests it moved some heavy elements' by next to nothing, and Bi's in Bi₂Se₃ by over half."], "caution": "Some of these results are doubtful; see the notes after them.", "structure": {"cell": {"a": 4.222, "c": 2.814}, "sites": [["Ir", "1a", 0, 0, 0], ["Zn", "2e", 0, 0.5, 0.5]], "relaxed_in": "r²SCAN", "starting_structure": "a calculated one, made by putting other elements into a structure from the Materials Project or the Crystallography Open Database and relaxing it with the learned potential PET-OMat"}, "values": {"sites": {"Ir": {"Vzz_1e21_V_per_m2": -32.5, "asymmetry": 0.0, "Vzz_axis": "along c (towards a neighbouring Ir)", "isotope": "191Ir", "quadrupole_coupling_size_MHz": 642, "highest_NQR_line_MHz": 321}, "Zn": {"Vzz_1e21_V_per_m2": 11.5, "asymmetry": 0.83, "isotope": "67Zn", "quadrupole_coupling_size_MHz": 33.9, "highest_NQR_line_MHz": 9.21}}}, "ground_state": {"method": "r²SCAN", "program": "dft", "energy_above_hull_meV_per_atom": 28, "magnetic_order": "none"}, "notes_on_the_results": {"notes": ["By Löwdin's projections in the DFT code, Ir's d orbitals hold 8.60 electrons, and dxy + dx²−y² − (dxz + dyz)/2 − dz² is +0.22, with z along the axis of Vzz. These counts move charge from anions to cations, so they compare only between sites with like neighbours, and to about 0.03 electron. A positive imbalance makes Vzz more positive, but uneven p orbitals, which aren't counted, often outweigh it.", "The gradient at Ir is less sure than the known error says.", "At Zn, a coarser mesh of k-points may change the gradient by up to a quarter, or by 0.04 × 10²¹ V/m² where it is small.", "Where the asymmetry is near 1, Vzz's sign and axis say little.", "The remaining notes are on the crystal's structure and ground state.", "Another structure of this formula, one from OQMD in space group Cmcm, lies 22 meV per atom below the crystal."]}, "run_times": {"this_property": ["r²SCAN single point with electric field gradients (3 atoms, 19,494 k-points): 50 s on 4 vCPUs (Intel Xeon).", "r²SCAN single point with electric field gradients on a coarser k-mesh as a check (3 atoms, 7,600 k-points): 24 s on 4 vCPUs (Intel Xeon).", "r²SCAN single point (3 atoms, 4,114 k-points): 8 s on 4 vCPUs (AMD EPYC).", "Together these used 5.5 vCPU-minutes."]}}